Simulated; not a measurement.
{"formula": "LaFeNi3Cu", "space_group": "P-6m2", "property": "magnetic moments under pressure", "method": {"name": "r²SCAN, from cells of slightly less and more volume with the shape and atoms relaxed, at 0 K", "program": "dft", "known_error": "In our tests of r²SCAN on three strongly magnetic metals, the net moment's fall with pressure was within 12% of the measured one in two of them, but three times too small in YFe₂, and in 29 crystals whose d ln m/d ln V was 1 or more, another meta-GGA found no magnetic order in half, and typically differed by a factor of two in the rest."}, "notes": ["The remaining notes are on the crystal's structure and ground state.", "r²SCAN puts the magnetic metals Cr, Fe and Co too low in energy beside many of their compounds, so one that has been made can seem unstable, most of all where that element is among its competing phases.", "r²SCAN can give a metal moments that are too large, or that the real one lacks, and can choose the wrong order."], "structure": {"cell": {"a": 5.113, "c": 3.887}, "sites": [["La", "1a", 0, 0, 0], ["Fe", "1c", "1/3", "2/3", 0], ["Ni", "3k", 0.4997, 0.5003, 0.5], ["Cu", "1e", "2/3", "1/3", 0]], "relaxed_in": "r²SCAN", "starting_structure": "a calculated one from the Materials Project"}, "values": {"log_moment_slope_with_log_volume": 0.82, "hydrostatic_bulk_modulus_GPa": 128}, "ground_state": {"method": "r²SCAN", "program": "dft", "energy_above_hull_meV_per_atom": 53, "magnetic_order": "ferromagnetic"}, "notes_on_the_results": {"notes": ["With 2% less and more volume (steps of 0.02 in ln V), and the shape and atoms relaxed, in the same magnetic order, the pressure changes by +2.67 and −2.45 GPa, which is a bulk modulus of 128 GPa. Each 1% of volume changes a by 0.40% and c by 0.21%.", "The integral of the spin density's size, which is 0.88 μB per atom, changes by −1.65% when squeezed and by +1.63% when stretched, so d ln m/d ln V is 0.82. The net moment changes by −0.051 and +0.049 μB per formula unit."]}, "run_times": {"this_property": ["r²SCAN relaxation in a fixed cell, 5 runs (6 atoms, 1,300 k-points, spin-polarised): from 10 s (1 step) to 47 s (3 steps) on 16 vCPUs, summing to 2.4 min."]}}